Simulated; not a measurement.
{"formula": "SrYMg6", "space_group": "Amm2", "property": "optical response and colour of a metal", "method": {"name": "r²SCAN", "program": "dft", "known_error": "In our tests on 21 metals, its reflectance near 633 nm missed the measured one by 4 percentage points in the median, but by 19 to 28 in copper, TiN and AuAl₂, and in an earlier test by 38 in VN."}, "notes": ["The spectrum is that of independent particles, without local fields or spin–orbit coupling. The free electrons' damping isn't calculated, but taken as 0.1 eV. The transitions between bands are smeared by 0.1 eV, and their lifetimes, which would smooth peaks and dips, are left out.", "A reflectance is a flat surface's at normal incidence, and the colour is that of its mirror reflection in daylight. They and ε are means over polarisations. The film is free-standing and has that mean ε, and the sunlight is AM1.5G. The sphere is far smaller than the wavelength, and a value for a range is a mean over photon energy.", "The lowest plasmon is taken as the first energy at which ε₁ rises through zero with an ε₂ under 2, or under 5 if that zero is sharp. The strongest peak of energy loss can lie far higher. Over 8 eV ε₁ often grazes zero, so the plasmon can be many eV wide, and another zero could have counted. Its energy hasn't been tested against measurement."], "caution": "The crystal's structure or ground state is in some doubt; see the notes after the results.", "structure": {"cell": {"a": 5.251, "b": 7.052, "c": 11.745}, "sites": [["Sr", "2a", 0, 0, 0], ["Y", "2b", 0.5, 0, 0.3121], ["Mg", "2a", 0, 0, 0.4879], ["Mg", "2b", 0.5, 0, 0.8118], ["Mg", "4d", 0, 0.2325, 0.7417], ["Mg", "4e", 0.5, 0.2212, 0.5727]], "relaxed_in": "r²SCAN", "starting_structure": "a calculated one from the Materials Project"}, "values": {"unscreened_plasma_energy_of_free_electrons_eV": 3.94, "least_unscreened_plasma_energy_over_polarisations_eV": 3.84, "polarisation_of_plasmon_and_onset": "none, as they are those of the mean ε", "lowest_plasmon_eV": 10.51, "interband_onset_eV": null, "reflectance_percent": {"450 nm": 60, "550 nm": 68, "633 nm": 73, "650 nm": 73}, "permittivity_at_633_nm": {"ε1": -14, "ε2": 12}, "interband_ε2": {"0.5 eV": 93, "0.75 eV": 51, "1 eV": 33, "1.25 eV": 27, "1.5 eV": 21, "2 eV": 11, "3 eV": 7.3, "5 eV": 2.9}, "plasmonic_quality_−ε1/ε2_at_633_nm": 1.2, "colour_CIELAB": {"L*": 86, "a*": 3, "b*": 7, "C*": 7}, "sunlight_absorbed_by_an_opaque_piece_percent": 29, "daylight_through_a_10_nm_film_percent": 37, "width_of_hyperbolic_range_eV": 0.0, "absorption_of_a_small_sphere_in_water_um2_per_um3": {"400 to 700 nm": 25, "700 to 1350 nm": 4.4}, "mean_interband_ε2_from_800_to_2500_nm": 40}, "ground_state": {"method": "r²SCAN", "program": "dft", "energy_above_hull_meV_per_atom": 67, "magnetic_order": "none"}, "notes_on_the_results": {"notes": ["The free electrons' plasma energy is 3.94 eV (3.8 along a, 3.9 along b and 4.0 along c). With the transitions between bands, the lowest plasmon lies at 10.51 eV, where the mean ε₁ rises through zero and ε₂, with the free electrons' part, is 0.18.", "The mean ε₂ of the transitions between bands is already over 1 at 0.3 eV, the lowest energy that is looked at, so no onset is given. A clear window, in which it stays under 1 just above the plasmon, is looked for only where the plasmon lies under 5 eV.", "At 633 nm, depending on the polarisation, it reflects 77% along a, 69% along b and 74% along c, a contrast of 9 points by the unrounded values.", "The absorption of a small sphere of it in water has no strong, clear peak between 0.5 and 5 eV, but rises to 184 μm² per μm³ by 5 eV. The sphere's plasmon needs ε₁ near −3.5 and a small ε₂.", "The remaining notes are on the crystal's structure and ground state.", "Learned potentials relaxed some other structures of this formula and put them higher, and DFT didn't calculate them, so one may still be lower."]}, "run_times": {"this_property": ["r²SCAN single point with independent-particle optics (8 atoms, 256 k-points, 64-point k-mesh for the optics, 114 bands, k·p interpolation between the k-points): 61 s on 4 vCPUs (AMD EPYC)."]}}